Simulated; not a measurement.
{"formula": "Y5Mg13Zn5", "space_group": "Cmcm", "property": "electric field gradients and quadrupole couplings", "method": {"name": "r²SCAN", "program": "dft", "known_error": "In our tests on 74 crystals, 83 quadrupole couplings of various elements lay typically 10% from the measured ones, and within 25% four times in five, though small ones can be far off."}, "notes": ["The gradients are for atoms at rest. Vzz is the tensor's principal value of largest size. A coupling is the size of eQVzz/h, for the isotope's tabulated quadrupole moment Q (Stone, IAEA, INDC(NDS)-0833, 2021). A site's number counts its element's sites in the structure's order."], "caution": "Some of these results are doubtful; see the notes after them.", "values": {"sites": {"Y1": {"Vzz_1e21_V_per_m2": 5.45, "asymmetry": 0.7}, "Y2": {"Vzz_1e21_V_per_m2": 2.98, "asymmetry": 0.3}, "Y3": {"Vzz_1e21_V_per_m2": 5.33, "asymmetry": 0.67}, "Mg1": {"Vzz_1e21_V_per_m2": -0.79, "asymmetry": 0.53, "isotope": "25Mg", "quadrupole_coupling_size_MHz": 3.81, "highest_NQR_line_MHz": 1.09}, "Mg2": {"Vzz_1e21_V_per_m2": 0.68, "asymmetry": 0.67, "isotope": "25Mg", "quadrupole_coupling_size_MHz": 3.29, "highest_NQR_line_MHz": 0.919}, "Mg3": {"Vzz_1e21_V_per_m2": 0.58, "asymmetry": 0.68, "isotope": "25Mg", "quadrupole_coupling_size_MHz": 2.77, "highest_NQR_line_MHz": 0.773}, "Mg4": {"Vzz_1e21_V_per_m2": 0.43, "asymmetry": 0.18, "isotope": "25Mg", "quadrupole_coupling_size_MHz": 2.09, "highest_NQR_line_MHz": 0.623}, "Mg5": {"Vzz_1e21_V_per_m2": -0.35, "asymmetry": 0.22, "isotope": "25Mg", "quadrupole_coupling_size_MHz": 1.7, "highest_NQR_line_MHz": 0.507}, "Mg6": {"Vzz_1e21_V_per_m2": -0.69, "asymmetry": 0.11, "isotope": "25Mg", "quadrupole_coupling_size_MHz": 3.34, "highest_NQR_line_MHz": 0.999}, "Mg7": {"Vzz_1e21_V_per_m2": 0.87, "asymmetry": 0.3, "isotope": "25Mg", "quadrupole_coupling_size_MHz": 4.21, "highest_NQR_line_MHz": 1.24}, "Mg8": {"Vzz_1e21_V_per_m2": -0.83, "asymmetry": 0.96, "isotope": "25Mg", "quadrupole_coupling_size_MHz": 4.01, "highest_NQR_line_MHz": 1.07}, "Zn1": {"Vzz_1e21_V_per_m2": -3.12, "asymmetry": 0.35, "Vzz_axis": "along a", "isotope": "67Zn", "quadrupole_coupling_size_MHz": 9.19, "highest_NQR_line_MHz": 2.69}, "Zn2": {"Vzz_1e21_V_per_m2": -4.41, "asymmetry": 0.06, "Vzz_axis": "along a", "isotope": "67Zn", "quadrupole_coupling_size_MHz": 13.0, "highest_NQR_line_MHz": 3.9}, "Zn3": {"Vzz_1e21_V_per_m2": -4.32, "asymmetry": 0.13, "Vzz_axis": "along a", "isotope": "67Zn", "quadrupole_coupling_size_MHz": 12.8, "highest_NQR_line_MHz": 3.81}}}, "structure": {"cell": {"a": 4.506, "b": 18.219, "c": 25.213}, "sites": [["Y", "4c", 0, 0.436, 0.25], ["Y", "8f", 0, 0.3232, 0.6433], ["Y", "8f", 0, 0.4806, 0.1049], ["Mg", "4a", 0, 0, 0], ["Mg", "4c", 0, 0.1928, 0.25], ["Mg", "4c", 0, 0.7968, 0.25], ["Mg", "8f", 0, 0.0499, 0.1896], ["Mg", "8f", 0, 0.1518, 0.5669], ["Mg", "8f", 0, 0.2353, 0.0442], ["Mg", "8f", 0, 0.3117, 0.1556], ["Mg", "8f", 0, 0.3843, 0.5184], ["Zn", "4c", 0, 0.5988, 0.25], ["Zn", "8f", 0, 0.1005, 0.6691], ["Zn", "8f", 0, 0.0961, 0.0863]], "relaxed_in": "r²SCAN", "starting_structure": "a guess, made by putting other elements into another crystal's structure, and relaxing or resizing it with learned potentials"}, "ground_state": {"method": "r²SCAN", "program": "dft", "energy_above_hull_meV_per_atom": 0, "magnetic_order": "none"}, "notes_on_the_results": {"notes": ["At Y1, Y2, Y3, Mg1, Mg2, Mg3, Mg4, Mg5, Mg6, Mg7 and Mg8, a coarser mesh of k-points may change the gradient by up to a quarter, or by 0.04 × 10²¹ V/m² where it is small.", "Where the asymmetry is near 1, Vzz's sign and axis say little."]}, "run_times": {"this_property": ["r²SCAN single point with electric field gradients, 2 runs (46 atoms): 28 s (54 k-points) and 37 s (90 k-points) on 16 vCPUs (AMD EPYC)."]}}